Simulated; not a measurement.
{"formula": "YPdSb", "space_group": "F-43m", "property": "surface energy and band edges", "of": {"face": "(1 0 0)", "termination": "half a plane of Pd, with YSb at 1.64 Å beneath it as cut"}, "method": {"name": "r²SCAN on a slab, with HSE06 for the band edges that are marked so", "program": "dft", "known_error": "In our tests on ten faces, ionisation energies were on average 0.4 eV off in HSE06 and 0.8 in r²SCAN, and up to 1.1 and 1.7 too low (MgO), and seven faces' affinities 0.3 and 0.4 eV off on average, and up to 0.9 and 1.2; the surface energy is untested."}, "notes": ["The band edges given are the crystal's own.", "The surface stress is rough: in our test on one face of a metal, it went from 0.8 to 1.9 N/m with the mesh and the thickness.", "The cut leaves half of one plane on each side, and a face that ends in a whole plane can have very different values.", "The cut breaks 9.3 Pd–Sb (2.85 Å), 9.3 Y–Pd (2.85 Å) and 9.3 Y–Sb (3.29 Å) bonds per nm², for the two new faces together.", "The slab is bare and stoichiometric. A learned potential (PET-OMat) chose its cut and starting positions, from which r²SCAN relaxed it, with its middle held. A reconstruction may have been missed.", "The values leave out spin–orbit coupling."], "caution": "Some of these results are doubtful; see the notes after them.", "structure": {"cell": {"a": 6.575}, "sites": [["Y", "4a", 0, 0, 0], ["Pd", "4c", 0.25, 0.25, 0.25], ["Sb", "4b", 0.5, 0.5, 0.5]], "relaxed_in": "r²SCAN", "starting_structure": "a calculated one from the Materials Project", "slab": {"atoms": 42, "thickness_A": 23.0, "surface_cell": {"a": 6.57, "b": 6.57, "gamma": 90.0}}}, "values": {"surface_energy_J_per_m2": 1.11, "ionisation_energy_eV": 3.64, "electron_affinity_eV": 3.35, "ionisation_energy_hse06_eV": 3.66, "electron_affinity_hse06_eV": 3.22, "work_function_eV": 3.49, "gap_at_face_eV": 0.0, "tensile_surface_stress_averaged_over_directions_N_per_m": 0.6, "outer_atoms_move_out_from_slab_middle_A": {"Pd": -0.44}}, "ground_state": {"method": "r²SCAN", "program": "dft", "energy_above_hull_meV_per_atom": 0, "magnetic_order": "none"}, "notes_on_the_results": {"notes": ["The face has states of its own at the Fermi level. Moments or a larger reconstruction could open a gap and lower the energy.", "HSE06 was run on a mesh that is coarse for a slab with no gap, so its band edges are less sure.", "Another cut of this face gives 1.15 J/m², as the mean of its two sides.", "The remaining notes are on the crystal's structure and ground state.", "Without spin–orbit coupling, a narrow gap in r²SCAN of a compound of Sb, Te, Hg or Tl can be too wide as well as too narrow."]}, "run_times": {"this_property": ["The learned potential PET-OMat, first guess at the structure, which DFT may not use (3 atoms): 8 s on 4 vCPUs (Intel Xeon).", "The learned potential PET-OMat, screening and relaxations of candidate slabs, 3 runs (at most 128 atoms): from 27 s (1 face) to 69 s (8 faces) on 16 vCPUs, summing to 2.2 min.", "r²SCAN single point, 14 runs: from 9 s (3 atoms, 441 k-points) to 1.8 min (6 atoms, 1,512 k-points) on 4 vCPUs (AMD EPYC), summing to 9.6 min.", "r²SCAN single point, 11 runs (cell with vacuum): from 19 s (18 atoms, 144 k-points) to 1.9 min (42 atoms, 81 k-points) on 16 vCPUs (AMD EPYC), summing to 10 min.", "r²SCAN single point, 5 runs: from 20 s (6 atoms, 275 k-points) to 93 s (3 atoms, 3,024 k-points) on 4 vCPUs (Intel Xeon), summing to 5.0 min.", "r²SCAN relaxation in a fixed cell, 2 runs (15 atoms, cell with vacuum): 33 s (25 k-points, 4 steps) and 60 s (64 k-points, 3 steps) on 4 vCPUs (Intel Xeon 6975P-C).", "r²SCAN relaxation in a fixed cell (30 atoms, 16 k-points, cell with vacuum, 4 steps): 36 s on 16 vCPUs (AMD EPYC).", "r²SCAN relaxation in a fixed cell, 11 runs (cell with vacuum): from 12 s (12 atoms, 64 k-points, 4 steps) to 80 s (36 atoms, 40 k-points, 4 steps) on 16 vCPUs (AMD EPYC), summing to 7.0 min.", "r²SCAN relaxation in a fixed cell (12 atoms, 25 k-points, cell with vacuum, 5 steps): 26 s on 4 vCPUs (AMD EPYC).", "r²SCAN single point with band energies, 4 runs (cell with vacuum): from 50 s (21 atoms, 144 k-points, bands at 28 k-points) to 2.5 min (36 atoms, 84 k-points, bands at 22 k-points) on 16 vCPUs (AMD EPYC), summing to 6.9 min.", "r²SCAN single point with band energies, 2 runs (3 atoms, bands at 1 k-point): 5 s (6×6×6 k-mesh) and 9 s (7×7×7 k-mesh) on 4 vCPUs (AMD EPYC).", "HSE06 single point with band energies (3 atoms, 6×6×6 k-mesh, bands at 1 k-point): 13 s on 16 vCPUs (AMD EPYC).", "HSE06 single point, 5 runs (cell with vacuum): from 35 s (15 atoms, 25 k-points) to 3.2 min (30 atoms, 16 k-points) on 16 vCPUs (AMD EPYC), summing to 7.5 min.", "Together these used 10 vCPU-hours.", "These runs were for 5 cuts of its faces together."]}}